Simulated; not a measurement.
{"formula": "LiTl2Rh3F12", "space_group": "R-3m", "property": "refractive index and optical absorption", "method": {"name": "r²SCAN by independent particles, moved to HSE06's gap, without excitons, local fields, phonons or spin–orbit coupling", "program": "dft"}, "notes": ["If this gap lies between the filled and the empty d levels of Rh, excitations within that shell can absorb light far below it.", "The onsets share the error of HSE06's gap. In our tests on 13 compounds of Ru, Rh or Os without moments, to which it gave under 2.3 eV, HSE06's gap was always wider than the measured one, by 0.35 eV on average.", "In our tests on five halides of Tl or Pb, HSE06's gap with the coupling was 0.4 to 1.0 eV narrower than the measured one.", "Coordinates of k are in the reciprocal axes of the conventional cell.", "The remaining notes are on the crystal's structure and ground state.", "In our tests on compounds of Rh, Ir, Pd, Pt or Au with oxygen or a halogen, the gap in r²SCAN was typically 30 to 50% narrower than HSE06's, which may itself be too wide."], "caution": "Some of these results are doubtful; see the notes after them.", "structure": {"cell": {"a": 7.2, "c": 18.019}, "sites": [["Li", "3a", 0, 0, 0], ["Tl", "6c", 0, 0, 0.3493], ["Rh", "9d", 0.5, 0, 0.5], ["F", "18h", 0.1366, 0.8634, 0.1938], ["F", "18h", 0.1361, 0.8639, 0.9401]], "relaxed_in": "r²SCAN", "starting_structure": "a calculated one from the Alexandria database"}, "values": {"refractive_index_at_long_wavelengths": 1.79, "electronic_permittivity": 3.22, "refractive_index_at_589_nm": 1.84, "refractive_index_at_589_nm_by_polarisation": {"across c": 1.87, "along c": 1.79}, "birefringence_at_long_wavelengths": 0.044, "birefringence_at_589_nm": 0.072, "abbe_number": 20, "onset_of_direct_absorption_at_1_per_μm_eV": 3.64, "onset_above_band_gap_eV": 0.18, "onset_of_direct_absorption_at_10_per_μm_eV": 3.86, "direct_absorption_at_589_nm_per_μm": 0, "efficiency_of_an_ideal_solar_cell_0.5_μm_thick_by_direct_absorption_percent": 0.8}, "ground_state": {"method": "r²SCAN", "program": "dft", "energy_above_hull_meV_per_atom": 18, "magnetic_order": "none"}, "notes_on_the_results": {"notes": ["The shift to HSE06's gap, of 1.79 eV, is probably set by d or f levels. It would then be false for the other transitions, and this spectrum far from the real one.", "Every transition is moved up by 1.79 eV, which makes the least direct gap 3.46 eV, as in HSE06. That is also its band gap.", "The transition across r²SCAN's least direct gap, at the zone-boundary point k = (0, 0, 1.5), is forbidden or nearly so: its Kane energy 2|p|²/m is under 0.01 eV. No transition at that point up to 3.0 eV higher has a mean Kane energy of 1 eV.", "Some polarisation reaches 1 per μm at 3.63 eV, and at 3.82 eV all of them do, a spread of 0.19 eV. By axis, it is first reached at 3.63 eV across c and 3.82 eV along c.", "Up to 10 eV, the mean ε₂, smoothed by 0.1 eV, has 5 peaks, of which the lowest in energy and the most prominent are 2.6 at 4.3 eV, 3.6 at 8.0 eV, 5.1 at 8.7 eV and 4.6 at 9.3 eV.", "The shift exceeds the gap that it corrects, so the strength of the absorption near the edge is uncertain. If p, d or f levels of Tl form a band edge, spin–orbit coupling mixes them, which can brighten a weak or forbidden transition, though not one that parity forbids, and can shrink the spread between polarisations.", "Spin–orbit coupling, which is left out, narrows the least direct gap by 0.10 eV, and may move the onsets by as much."], "on_the_method": {"known_error": "In our test on pyrite, in which so large a shift was set by d levels, this method put the edge of absorption over 1 eV too high."}}, "run_times": {"this_property": ["HSE06 single point with band energies (18 atoms, 50 k-points, bands at 2 k-points): 48 s on 16 vCPUs (Intel Xeon).", "r²SCAN single point with independent-particle optics (18 atoms, 4×4×4 k-mesh, 154 bands, k·p interpolation between the k-points): 78 s on 4 vCPUs (Intel Xeon).", "r²SCAN single point with independent-particle optics (18 atoms, 4×4×4 k-mesh, 1 k-point for the optics, 42 empty bands): 26 s on 4 vCPUs (Intel Xeon).", "Together these used 20 vCPU-minutes."]}}